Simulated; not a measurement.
{"formula": "C11H12N4", "space_group": "C2/c", "property": "refractive index and optical absorption", "method": {"name": "r²SCAN+rVV10 by independent particles, moved to HSE06's gap, without excitons, local fields, phonons or spin–orbit coupling", "program": "dft", "known_error": "In our tests on three crystals of molecules or rare-gas atoms the refractive index was 6 to 9% too high, partly because their relaxed cells are denser than the measured ones."}, "notes": ["Local fields, which are strong in a molecule or a molecular ion, would lower the index most along its bonds, and can halve the birefringence.", "The onsets rest on HSE06's gap, which is too narrow in such crystals, and leave out excitons, which lower a real edge and so take back much of that error, or reverse it. In our two tests, that gap lay 0.3 and 0.4 eV above the measured edge of absorption.", "The remaining notes are on the crystal's structure and ground state.", "In a crystal of molecules, the gap in r²SCAN+rVV10 was typically 35 to 45% narrower than by G₀W₀ in our tests."], "values": {"refractive_index_at_long_wavelengths": 1.73, "electronic_permittivity": 3.0, "refractive_index_at_589_nm": 1.77, "refractive_index_at_589_nm_by_polarisation": {"at 35° from c": 1.54, "at 35° from a": 1.84, "along b": 1.9}, "birefringence_at_long_wavelengths": 0.315, "birefringence_at_589_nm": 0.36, "abbe_number": 27, "onset_of_direct_absorption_at_1_per_μm_eV": 4.76, "onset_above_band_gap_eV": 0.11, "onset_of_direct_absorption_at_10_per_μm_eV": 4.81, "direct_absorption_at_589_nm_per_μm": 0, "efficiency_of_an_ideal_solar_cell_0.5_μm_thick_by_direct_absorption_percent": 0.0}, "structure": {"cell": {"a": 15.076, "b": 8.213, "c": 7.919, "beta": 90.35}, "sites": [["C", "4e", 0, 0.0091, 0.25], ["C", "8f", 0.0622, 0.2491, 0.8517], ["C", "8f", 0.0676, 0.2678, 0.3126], ["C", "8f", 0.0708, 0.0998, 0.3191], ["C", "8f", 0.1476, 0.2934, 0.755], ["C", "8f", 0.2065, 0.3853, 0.8639], ["H", "8f", 0.0301, 0.3622, 0.8903], ["H", "8f", 0.0793, 0.1808, 0.9654], ["H", "8f", 0.1238, 0.3364, 0.3611], ["H", "8f", 0.1287, 0.0421, 0.3737], ["H", "8f", 0.1316, 0.3694, 0.6456], ["H", "8f", 0.1819, 0.1845, 0.7098], ["N", "4e", 0, 0.3556, 0.25], ["N", "4e", 0, 0.8427, 0.25], ["N", "8f", 0.2493, 0.4604, 0.957]], "relaxed_in": "r²SCAN+rVV10", "starting_structure": "a measured one from the Crystallography Open Database"}, "ground_state": {"method": "r²SCAN+rVV10", "program": "dft", "energy_above_hull_meV_per_atom": 228, "magnetic_order": "none"}, "notes_on_the_results": {"notes": ["Every transition is moved up by 0.87 eV, which makes the least direct gap 4.76 eV, as in HSE06. The band gap in HSE06 is 4.64 eV, and without phonons nothing is absorbed between the two.", "The transition across r²SCAN+rVV10's least direct gap, at Γ, is weak: its Kane energy 2|p|²/m is 0.41 eV, as a mean over polarisations. The first transition at that point whose mean Kane energy is 1 eV or more lies 0.29 eV higher. But absorption is strong just above that gap, so the transition across the least direct gap doesn't describe the edge.", "Some polarisation reaches 1 per μm at 4.76 eV, and at 5.09 eV all of them do, a spread of 0.34 eV. The first polarisation lies at 26° from a and the last at 35° from c, 80° apart.", "Up to 12 eV, the mean ε₂, smoothed by 0.1 eV, has peaks of 4.1 at 5.1 eV, 3.4 at 6.2 eV and 4.9 at 9.1 eV.", "The remaining notes are on the crystal's structure and ground state.", "Its volume ends 7% smaller than in the measured structure from which it began. The calculation leaves out thermal and zero-point expansion."]}, "run_times": {"this_property": ["HSE06 single point with band energies (54 atoms, 18 k-points, bands at 5 k-points): 14 s on 16 vCPUs (AMD EPYC).", "r²SCAN+rVV10 single point with independent-particle optics (54 atoms, 36 k-points, 200 bands, k·p interpolation between the k-points): 16 s on 16 vCPUs (AMD EPYC).", "r²SCAN+rVV10 single point with independent-particle optics (54 atoms, 36 k-points, 1 k-point for the optics, 80 empty bands): 26 s on 16 vCPUs (Intel Xeon).", "Together these used 15 vCPU-minutes."]}}